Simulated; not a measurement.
{"formula": "Ca2MnHfO6", "space_group": "P2_1/c", "property": "relaxed structure and formation energy", "method": {"name": "r²SCAN+U (U = 1.7 eV on Mn)", "program": "dft", "known_error": "On oxides and halides with a U in our tests, it missed measured formation enthalpies by 0.03 eV per atom and volumes by 1% on average. Its competing phases and elements may have used any of our builds. Put on one zero, their energies agreed within 0.13 meV per atom in nine of ten, but about one magnetic run in fifty ended in another state."}, "notes": ["A learned potential took the relaxation's first steps, and DFT finished it. No distortion of lower symmetry was looked for, except any that an order of spins or orbitals brings, so the crystal may be unstable against one.", "The values with spin–orbit coupling rest on a further run, with no atom moved and the spins started along c. All the others leave it out.", "The hull is built from a list of measured and predicted phases of these elements, in the same method. Most of those were relaxed by a learned potential and then loosely by DFT, which in a few left the potential's cell as it was.", "The energies of the metals with a U, and of O₂, F₂ and Cl₂, each have a shift that is fitted to measured formation enthalpies.", "A label such as O1 counts that element's sites, in the structure's order.", "The formation energy is relative to fcc Ca, Mn's fitted energy, hcp Hf and O₂'s fitted energy.", "Our list of phases has no other structure of this formula, so none was compared.", "In our tests on oxides, the gap in r²SCAN with a U missed measured ones by 0.5 eV on average, and was about as often too wide as too narrow.", "r²SCAN+U can choose the wrong magnetic order, or give one to a crystal that really has none."], "caution": "Some of these results are doubtful; see the notes after them.", "values": {"formation_energy_eV_per_atom": -3.143, "energy_above_hull_meV_per_atom": 5, "band_gap_eV": 2.64, "gap_is_direct": true, "least_direct_gap_eV": 2.64, "density_g_per_cm3": 5.92, "volume_Å3_per_atom": 11.49, "magnetic_order": "antiferromagnetic", "kind_of_order_is_decided_in_this_method": true, "net_moment_μB_per_formula_unit": 0.0, "formation_energy_with_spin_orbit_eV_per_atom": -3.143, "band_gap_with_spin_orbit_eV": 2.6, "dimensions_of_bonding": 3, "is_polar": false, "nearest_neighbours_Å": {"Mn–O": 1.91, "Hf–O": 2.06, "Ca–O": 2.35}, "neighbours": {"Ca": "8 O at 2.35 to 2.73 Å [2 more O at 3.12 to 3.16 Å]", "Mn": "6 O at 1.91 Å [MnO₆ octahedron]", "Hf": "6 O (4 at 2.06 and 2 at 2.07 Å) [HfO₆ octahedron]", "O1": "1 Mn at 1.91 Å, 1 Hf at 2.07 Å (Mn–O–Hf 152°) and 3 Ca (1 at 2.37, 1 at 2.60 and 1 at 2.69 Å)", "O2": "1 Mn at 1.91 Å, 1 Hf at 2.06 Å (Mn–O–Hf 153°) and 3 Ca (1 at 2.37, 1 at 2.59 and 1 at 2.73 Å)", "O3": "1 Mn at 1.91 Å, 1 Hf at 2.06 Å (Mn–O–Hf 153°) and 2 Ca at 2.35 and 2.44 Å"}, "shortest_distances_of_other_pairs_Å": {"Ca–Mn": 3.16, "Ca–Hf": 3.17, "Ca–Ca": 3.79, "Mn–Hf": 3.85}, "lowest_mixture_of_other_formulas": [{"formula": "CaHfO3", "space_group": "Pnma", "share_of_atoms": 0.5, "formation_energy_eV_per_atom": -3.742, "structure_is_from": "the Materials Project"}, {"formula": "Ca2Mn3O8", "space_group": "C2/m", "share_of_atoms": 0.325, "formation_energy_eV_per_atom": -2.432, "structure_is_from": "the Materials Project"}, {"formula": "Ca2MnO4", "space_group": "I4_1/acd", "share_of_atoms": 0.175, "formation_energy_eV_per_atom": -2.784, "structure_is_from": "the Materials Project"}], "energy_above_that_mixture_meV_per_atom": 5}, "structure": {"cell": {"a": 5.414, "b": 5.51, "c": 9.392, "beta": 124.86}, "sites": [["Ca", "4e", 0.2388, 0.0438, 0.7489], ["Mn", "2a", 0, 0, 0], ["Hf", "2d", 0.5, 0, 0.5], ["O", "4e", 0.1525, 0.2178, 0.4564], ["O", "4e", 0.2385, 0.6993, 0.4566], ["O", "4e", 0.3222, 0.0228, 0.2394]], "relaxed_in": "r²SCAN+U (U = 1.7 eV on Mn)", "before_relaxation": {"source": "a calculated one from the Alexandria database", "space_group": "P2_1/c", "cell": {"a": 5.465, "b": 5.57, "c": 9.487, "beta": 124.85}, "sites": [["Ca", "4e", 0.2383, 0.0445, 0.749], ["Mn", "2a", 0, 0, 0], ["Hf", "2d", 0.5, 0, 0.5], ["O", "4e", 0.153, 0.2159, 0.4556], ["O", "4e", 0.2395, 0.7006, 0.4555], ["O", "4e", 0.3258, 0.0242, 0.241]]}}, "notes_on_the_results": {"notes": ["Through its 8 O, Ca shares faces with 1 Mn and 1 Hf, edges with 4 Ca, 2 Mn and 2 Hf, and corners with 6 Ca, 1 Mn and 1 Hf. Through its 6 O, Mn shares faces with 2 Ca, edges with 4 Ca, and corners with 2 Ca and 6 Hf. Through its 6 O, Hf shares faces with 2 Ca, edges with 4 Ca, and corners with 2 Ca and 6 Mn.", "The relaxed crystal is itself among the listed phases, one from Alexandria.", "In rougher runs, whose k-points may differ, another magnetic order lies only 0.9 meV per Mn above the one that is given, and has a gap in r²SCAN+U that is about 0.3 eV wider.", "Occupations of the d shells' natural orbitals, out of 1 for each spin, with U = 1.7 eV on Mn: Mn, majority 0.99 × 3, 0.47 × 2 and minority 0.32 × 2, 0.14, 0.13, 0.12.", "The band gap is direct, at Γ."]}, "run_times": {"relaxation_and_ground_state": ["The learned potential PET-OMat, first guess at the structure, which DFT may not use (20 atoms): 8 s on 4 vCPUs (Intel Xeon).", "r²SCAN+U single point, 6 runs (20 atoms): from 13 s (36 k-points, light settings) to 20 s (48 k-points, spin-polarised, light settings) on 4 vCPUs (AMD EPYC), summing to 1.8 min.", "r²SCAN+U single point, 9 runs (spin-polarised): from 9 s (20 atoms, 36 k-points, light settings) to 37 s (20 atoms, 200 k-points) on 16 vCPUs, summing to 3.7 min.", "r²SCAN+U relaxation (20 atoms, 36 k-points, spin-polarised, 4 steps): 17 s on 16 vCPUs (AMD EPYC).", "r²SCAN+U single point with band energies, 4 runs (20 atoms, spin-polarised): from 14 s (36 k-points, bands at 15 k-points) to 57 s (200 k-points, bands at 152 k-points) on 16 vCPUs (AMD EPYC), summing to 2.5 min.", "r²SCAN+U+SOC single point with band energies (20 atoms, 36 k-points, bands at 15 k-points): 81 s on 16 vCPUs (AMD EPYC).", "Together these used 2.2 vCPU-hours."]}}